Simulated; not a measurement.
{"material": "amorphous B₆₂H₃₈ at 1.888 g/cm³", "family": "covalent amorphous films", "design": {"base": "B", "second": "H", "second_percent": 38, "third": null, "third_percent": 0, "fourth": null, "fourth_percent": 0, "packing": 97}, "nominal_atomic_percent": {"B": 62.0, "H": 38.0}, "method": "One cell of this glass, which learned potentials quenched from the melt and DFT then relaxed. One cell's values scatter about the glass's. Springs hindered gas molecules from forming while it was hot, and where there is Si they also hinder any O from bonding to C or H. The density is an input. So fast a quench leaves far more dangling bonds than a real film has, and the composition may really crystallise or unmix. VASP then calculated the cells in r²SCAN+rVV10 at one k-point, without spin. A cell counts as relaxed if no force is over 0.15 eV/Å. A learned potential proposes how the ions follow a strain or a field, and directions in which it slides are pinned. That can leave one cell's modulus a fifth too high. The moduli are Voigt's averages, an upper bound. Neighbours are counted within 0.4 Å of the sum of their covalent radii but not across four-membered rings, and their means are over the atoms other than hydrogen. The mean bond length averages each kind of bond's median, and leaves out bonds to hydrogen. The formation energy is from the elements' crystals and molecules, whose runs had their own cutoff and k-meshes, with no correction. The electrons' responses are plain r²SCAN's. The spectrum is of independent electrons on a finer mesh, with the empty bands raised by HSE06's shift. The index is at 633 nm, from ε∞ in a finite field, with that spectrum's dispersion. A defect's absorption can pull a cell's index below √ε∞.", "check_against_measurements": {"summary": "Against measurements on deposited films, at their measured densities, this method's mean error, and its root-mean-square error in a change, were: Young's modulus 15% high and 31% (9 cases, and 4 with no value); index 31% high and 76% (10 cases, and 7 with no value); dielectric constant κ 4% low and 23% (13 cases, and 1 with no value). Over amorphous materials of all sorts, they were 1% high and 2% for 50 bond lengths, and 1% high and 13% for 53 coordination numbers. The index did no better than predicting no change. No formation energy or thermal conductivity was compared.", "properties": {"Young's modulus": {"bar": "missed, with an error in a change of 31%, against a bar of 22% and 143% for predicting no change", "least_change_taken_as_resolved": "37%"}, "dielectric constant κ": {"bar": "missed, with an error in a change of 23%, against a bar of 15% and 40% for predicting no change", "least_change_taken_as_resolved": "27%"}, "mean bond length": {"bar": "missed, with an error in a change of 2.7% among films, against a bar of 2% and 22% for predicting no change", "least_change_taken_as_resolved": "4%"}, "mean coordination number": {"bar": "missed, with an error in a change of 13% (15% among films), against a bar of 10% and 69% for predicting no change", "least_change_taken_as_resolved": "17%"}}, "failed": {"refractive index": "an error in a change of 76%, against a bar of 3.5% and 18% for predicting no change"}}, "atoms_in_the_cell": {"B": 83, "H": 51}, "density_g_per_cm3": 1.888, "youngs_modulus_gpa": 158.452, "mean_coordination": 6.253, "mean_bond_length_angstrom": 1.757, "formation_energy_ev_per_atom": 0.091, "pressure_gpa": 15.475, "bulk_modulus_gpa": 116.515, "shear_modulus_gpa": 62.219, "hse06_gap_between_levels_at_gamma_ev": 0.741, "failures": ["It gave no response to a field. Its ε∞ was very uneven or far too large, as a level in the gap can make it, and is left out."], "structure_from_the_learned_potential": {"cubic_cell_side_angstrom": 9.414, "positions_angstrom": {"B": [[2.568, 9.214, 3.325], [0.878, 0.29, 2.961], [1.071, 2.371, 0.096], [2.816, 7.141, 1.313], [8.833, 3.425, 7.245], [1.367, 9.026, 4.481], [9.18, 6.064, 2.57], [6.24, 3.739, 4.722], [6.382, 2.402, 5.773], [2.451, 8.889, 1.563], [6.788, 6.009, 9.286], [6.413, 2.105, 3.848], [6.343, 6.051, 7.423], [4.704, 4.349, 4.423], [0.666, 7.329, 6.509], [0.977, 6.292, 3.785], [9.201, 1.586, 7.018], [7.286, 6.771, 4.766], [2.326, 4.806, 5.89], [8.739, 7.303, 3.708], [7.501, 2.382, 7.019], [5.011, 3.616, 6.027], [5.362, 5.421, 0.625], [0.656, 9.02, 1.363], [9.031, 3.88, 4.511], [4.979, 4.647, 7.414], [0.302, 0.839, 0.328], [5.382, 3.406, 3.238], [3.494, 5.947, 8.158], [2.735, 2.174, 4.781], [5.751, 7.165, 0.602], [1.005, 5.705, 6.41], [4.612, 6.299, 6.829], [2.344, 3.407, 7.308], [4.761, 1.9, 2.778], [6.573, 7.5, 8.573], [4.043, 6.834, 0.172], [0.873, 2.787, 7.808], [4.729, 0.049, 4.999], [7.488, 4.898, 4.697], [3.671, 0.943, 3.859], [1.445, 7.77, 0.57], [8.453, 7.44, 5.953], [2.175, 5.099, 7.571], [3.697, 5.116, 0.359], [3.941, 5.409, 5.593], [3.409, 4.306, 8.323], [7.571, 2.739, 0.373], [6.19, 0.87, 5.08], [9.121, 0.257, 8.306], [0.925, 4.898, 4.942], [7.473, 3.487, 8.297], [8.923, 4.714, 6.086], [6.3, 4.626, 8.511], [9.336, 7.438, 1.313], [3.647, 3.076, 3.526], [1.132, 1.159, 8.278], [9.027, 2.217, 0.964], [5.02, 1.244, 6.309], [7.574, 6.091, 3.248], [8.933, 6.235, 7.119], [2.485, 6.384, 2.821], [3.865, 7.521, 7.814], [7.943, 0.986, 0.081], [6.811, 1.936, 8.536], [8.815, 8.687, 2.468], [1.239, 6.305, 1.472], [7.562, 5.91, 6.199], [2.336, 7.544, 4.175], [3.473, 0.914, 5.647], [5.507, 7.641, 7.286], [5.444, 0.591, 3.57], [7.726, 0.854, 7.684], [0.568, 7.595, 4.869], [3.685, 2.429, 6.26], [4.817, 3.982, 9.108], [9.099, 3.527, 9.109], [3.392, 3.672, 5.221], [0.606, 4.613, 3.311], [3.356, 7.844, 2.73], [9.174, 8.944, 4.069], [5.022, 8.205, 8.889], [8.327, 4.6, 3.067]], "H": [[4.852, 9.318, 9.237], [7.591, 8.048, 8.522], [7.289, 0.251, 0.73], [1.304, 8.107, 7.094], [4.549, 5.621, 4.362], [4.699, 1.752, 1.608], [1.568, 2.206, 4.736], [3.031, 0.319, 0.976], [4.832, 2.89, 0.126], [2.983, 4.681, 1.175], [3.178, 2.404, 7.44], [7.444, 2.006, 3.278], [2.129, 0.603, 7.979], [2.029, 2.75, 0.686], [7.799, 5.711, 0.372], [5.701, 1.67, 8.76], [2.897, 3.421, 2.69], [1.41, 0.274, 5.426], [5.867, 9.209, 2.816], [4.613, 8.308, 5.084], [7.787, 3.907, 2.316], [1.204, 5.288, 0.891], [2.82, 0.227, 6.323], [9.141, 8.527, 8.13], [7.971, 8.467, 6.232], [5.559, 5.231, 1.756], [7.767, 9.169, 2.245], [9.003, 2.38, 2.12], [0.843, 1.463, 2.961], [1.486, 7.794, 8.818], [7.106, 0.206, 5.347], [3.089, 5.403, 3.01], [8.872, 6.165, 8.286], [0.094, 1.261, 5.932], [5.744, 3.894, 2.258], [6.253, 7.336, 4.706], [7.112, 9.41, 7.213], [1.304, 3.975, 2.619], [1.166, 5.271, 8.181], [5.921, 8.36, 6.483], [6.641, 6.328, 2.598], [5.115, 0.844, 7.398], [6.87, 3.096, 1.233], [6.02, 7.648, 1.635], [9.341, 4.606, 0.099], [8.459, 0.247, 4.638], [4.518, 7.838, 2.89], [8.971, 2.707, 4.558], [3.016, 7.232, 5.099], [3.003, 8.228, 7.459], [8.496, 7.316, 0.52]]}}, "structure_relaxed_by_dft": {"cubic_cell_side_angstrom": 9.414, "positions_angstrom": {"B": [[2.502, 9.113, 3.246], [0.824, 0.303, 2.947], [1.078, 2.265, 0.17], [2.781, 6.852, 1.407], [8.779, 3.405, 7.34], [1.318, 9.123, 4.468], [9.32, 6.086, 2.693], [6.283, 3.707, 4.679], [6.343, 2.414, 5.815], [2.565, 8.669, 1.495], [6.802, 5.977, 9.316], [6.571, 2.143, 4.015], [6.359, 6.058, 7.458], [4.839, 4.485, 4.314], [0.445, 7.523, 6.698], [0.926, 6.377, 4.071], [9.218, 1.649, 6.939], [7.245, 6.72, 4.751], [2.322, 4.731, 6.015], [8.753, 7.322, 3.806], [7.451, 2.347, 7.031], [5.012, 3.725, 5.949], [5.457, 5.322, 0.733], [0.781, 8.928, 1.392], [9.073, 3.937, 4.638], [5.053, 4.802, 7.358], [0.362, 0.658, 0.278], [5.406, 3.162, 3.203], [3.626, 5.906, 8.211], [2.857, 2.325, 4.338], [5.77, 7.142, 0.629], [1.067, 5.834, 6.68], [4.595, 6.347, 6.893], [2.305, 3.441, 7.445], [4.037, 2.033, 2.846], [6.61, 7.473, 8.58], [4.063, 6.928, 0.129], [0.859, 2.779, 7.868], [4.623, 0.092, 4.94], [7.498, 4.889, 4.675], [3.572, 0.79, 3.844], [1.474, 7.641, 0.56], [8.348, 7.408, 5.94], [2.281, 5.135, 7.6], [3.744, 5.366, 0.479], [4.162, 5.347, 5.664], [3.067, 4.337, 8.794], [7.538, 2.559, 0.44], [6.109, 0.901, 5.049], [9.257, 0.306, 8.112], [0.905, 4.978, 5.145], [7.379, 3.406, 8.388], [8.868, 4.695, 6.209], [6.24, 4.577, 8.549], [9.351, 7.372, 1.334], [3.731, 3.588, 3.358], [1.28, 1.128, 8.294], [8.999, 2.036, 0.926], [4.931, 1.275, 6.258], [7.619, 6.081, 3.26], [8.863, 6.192, 7.167], [2.365, 6.349, 2.975], [3.849, 7.598, 7.84], [8.0, 0.809, 0.004], [6.799, 1.775, 8.552], [8.843, 8.66, 2.481], [1.158, 6.185, 1.41], [7.529, 5.884, 6.217], [2.256, 7.577, 4.234], [3.396, 1.072, 5.563], [5.51, 7.701, 7.307], [5.303, 0.912, 3.474], [7.795, 0.771, 7.625], [0.509, 7.769, 5.01], [3.689, 2.591, 6.114], [4.696, 4.033, 9.113], [9.056, 3.419, 9.172], [3.429, 3.872, 5.059], [0.707, 4.671, 3.48], [3.341, 7.745, 2.764], [9.102, 9.018, 4.075], [5.051, 8.244, 8.922], [8.448, 4.599, 3.124]], "H": [[4.945, 9.351, 9.3], [7.632, 8.019, 8.482], [7.425, 9.365, 0.562], [1.659, 7.128, 6.591], [4.768, 5.758, 4.384], [3.764, 1.909, 1.699], [1.685, 2.382, 4.311], [3.18, 0.051, 0.881], [4.802, 2.922, 0.1], [2.526, 4.674, 0.498], [3.295, 2.617, 7.376], [7.601, 2.003, 3.454], [2.342, 0.669, 8.064], [2.019, 2.614, 0.811], [7.816, 5.686, 0.406], [5.677, 1.546, 8.752], [3.233, 4.101, 2.429], [1.469, 0.48, 5.307], [5.735, 0.242, 2.589], [4.594, 8.348, 5.081], [8.01, 3.865, 2.332], [1.063, 5.157, 0.866], [2.671, 0.578, 6.331], [0.421, 8.47, 7.553], [7.868, 8.413, 6.265], [5.71, 5.093, 1.853], [7.786, 9.095, 2.208], [8.901, 2.17, 2.1], [0.851, 1.48, 2.893], [1.569, 7.677, 8.807], [6.893, 0.07, 5.293], [2.924, 5.421, 3.333], [8.784, 6.107, 8.337], [0.151, 1.407, 5.851], [5.842, 3.546, 2.204], [6.222, 7.318, 4.661], [7.15, 9.365, 7.122], [1.437, 4.013, 2.845], [1.134, 5.432, 8.016], [5.87, 8.381, 6.45], [6.814, 6.364, 2.481], [4.964, 0.88, 7.355], [6.81, 2.85, 1.301], [6.028, 7.64, 1.663], [9.253, 4.489, 0.196], [8.353, 0.287, 4.639], [4.503, 7.698, 2.974], [9.07, 2.765, 4.702], [2.946, 7.311, 5.163], [2.981, 8.259, 7.389], [8.462, 7.25, 0.611]]}}, "run_times": ["melt and quenches on learned NEPs in LAMMPS, and an anneal on PET-MAD-S 1.6, 6 runs (134 to 138 atoms): 7,323 to 7,818 s each on 4 vCPUs (AMD EPYC).", "r²SCAN+rVV10 relaxation in VASP, 4 runs (134 to 136 atoms): 365 to 739 s each on 16 vCPUs (AMD EPYC, Intel Xeon).", "r²SCAN response to a field in VASP, 3 runs (134 atoms): 413 to 841 s each on 16 vCPUs (AMD EPYC, Intel Xeon).", "r²SCAN+rVV10 force constants in VASP, 3 runs (134 atoms): 504 to 697 s each on 16 vCPUs (AMD EPYC, Intel Xeon).", "r²SCAN+rVV10 elastic constants in VASP, 4 runs (134 to 136 atoms): 648 to 897 s each on 16 vCPUs (AMD EPYC).", "HSE06 levels in VASP, 3 runs (134 atoms): 47 to 48 s each on 16 vCPUs (AMD EPYC, Intel Xeon).", "r²SCAN optical spectrum in VASP, 3 runs (134 atoms): 174 to 191 s each on 16 vCPUs (AMD EPYC, Intel Xeon)."]}